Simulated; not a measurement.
{"material": "amorphous Ta₀.₇Ti₀.₃O₂.₃₅ on 4H-SiC", "family": "amorphous insulators on GaN and silicon carbide", "design": {"channel": "4H-SiC", "host": "Ta", "guest": "Ti", "share": 0.3, "nitrogen": 0}, "what": "band alignment of amorphous Ta₀.₇Ti₀.₃O₂.₃₅ on 4H-SiC(0001)", "method": "The line-up is the mean of 10 stacks in r²SCAN, and the insulator's edges are the median of 6 vibrating cells in dielectric-dependent PBE0. All were quenched with the learned potential PET-MAD. The channel's edges are HSE06's, with spin–orbit coupling. The code is our DFT code, but for the channel's lattice and spin–orbit shift and the permittivity, which are VASP's. The interfaces are abrupt, with no interlayer. A stack has a gap if r²SCAN gives it over 0.3 eV at its one k-point. The others are averaged in, and the barriers are unsound if they are the majority. The optical permittivity is from r²SCAN in VASP.", "check_against_measurements": {"summary": "Barriers for holes were compared with 18 photoemission values from three groups, mostly of simple oxides on GaN. A change of insulator within one group's values was 0.63 eV off, against 1.03 eV for predicting no change, but among the metal oxides alone it was hardly better than predicting no change. Barriers for electrons failed the same check (1.6 eV off, no better than no change), and oxynitrides, the interface's own dipole and the other properties are unchecked.", "properties": {"barrier for holes": {"bar": "missed, with an error in a change of 0.63 eV, where 0.5 was allowed and predicting no change gives 1.03", "least_change_taken_as_resolved": "0.65 eV"}}, "failed": {"barrier for electrons": "an error in a change of 1.63 eV, against a bar of 0.50 and 1.60 for predicting no change"}}, "known_limit": "Against 12 measured cases on GaN and SiC, ten of this method's conduction edges were within about 0.8 eV, as often high as low. MgO's was about 3 eV too low, and that of an oxide of Al and Ti 1.5 eV too high. So a change in the barrier for electrons between insulators was no better than predicting none.", "caveats": ["By our own rule, a cell is partly crystallised if its cations' strongest Bragg peak is over half a perfect crystal's. Glassy ones have 0.15 to 0.4 of it, and some lie between.", "The hybrid's gaps of these glasses can miss those of real films by about 2 eV either way. Silica's is 9.9 eV against a measured 8.9 (Afanas'ev and Stesmans, 2000), and MgO's barriers on GaN are 2.3 eV for holes and 0.1 for electrons, against a measured 1.2 and 2.8 (Supardan and colleagues, 2019)."], "percent_of_stacks_with_a_gap": 100.0, "channel_gap_ev": 3.137, "values": {"electron_barrier_ev": -0.061, "hole_barrier_ev": 2.122, "insulator_gap_ev": 5.198, "density_g_cm3": 5.95, "optical_permittivity": 4.179}, "standard_errors_of_sampling": {"electron_barrier_ev": 0.111, "hole_barrier_ev": 0.098, "insulator_gap_ev": 0.141, "density_g_cm3": 0.073, "optical_permittivity": 0.054}, "partly_crystallised_but_counted_with_the_rest": {"stacks": "0 of 10", "cells_of_the_glass": "0 of 6"}, "definitions": "The barrier for holes is the channel's valence edge less the insulator's, and that for electrons is the insulator's conduction edge less the channel's. By our own rule, the glass's valence edge passes over one filled level for every 20 anions, which in oxides usually puts it 0.2 to 0.7 eV under the highest, and with nitrogen can put it further. Its conduction edge passes over up to as many empty levels that are spread over fewer than ten atoms.", "run_times": ["r²SCAN and HSE06 on the channel's crystal in our DFT code (8 atoms): 8 s on 16 vCPUs (Intel Xeon).", "melt, quench and vibrations of the glass with PET-MAD, 6 runs (97 atoms): 1,392 to 2,177 s each on 4 vCPUs (AMD EPYC).", "r²SCAN relaxation of the glass in our DFT code, 6 runs (97 atoms): 193 to 1,051 s each on 16 vCPUs (AMD EPYC, Intel Xeon).", "levels of the glass in our DFT code, once with HSE06 and twice with dielectric-dependent PBE0, 6 runs (97 atoms): 262 to 552 s each on 16 vCPUs (AMD EPYC, Intel Xeon).", "melt and quench of the insulator on the channel with PET-MAD, 10 runs (274 atoms): 732 to 4,322 s each on 16 vCPUs (AMD EPYC, Intel Xeon).", "r²SCAN relaxation of the stack in our DFT code, 10 runs (370 atoms): 212 to 464 s each on 16 vCPUs (AMD EPYC)."]}